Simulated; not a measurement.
{"property": "XPS core-level shifts at a defect", "host": "wurtzite AlN", "formula": "AlN", "space_group": "P6_3mc", "defect": "O on a site of N next to a vacancy of N", "symbol": "O_N–v_N(0)", "charge": 0, "series": ["Core-level shifts of O in wurtzite AlN", "Core-level shifts of the host's atoms around a guest on a site of N next to a vacancy of N in wurtzite AlN"], "method": "Every value is calculated by DFT, and not measured, in the plane-wave PAW program VASP 6.6.1. The cell has 160 sites, on a lattice from r²SCAN in our DFT code, with one mean-value k-point, a cutoff of 410 eV and the PAW files Al_GW, N and O. The start is the lowest state of this charge in an earlier search of many sites, shapes and spins, in r²SCAN and HSE06. Its relaxation is in the meta-GGA r²SCAN, as a closed shell. That state's bonds, charges and core levels are used to choose at most three atoms, within 5.5 Å of the defect. On that structure, r²SCAN, the screened hybrid HSE06 and the GGA PBEsol give each one's binding energy as the difference of two total energies (ΔSCF), without and with a whole core hole. Its electron leaves the cell, the valence electrons relax, and the atoms and the other core electrons are held. The hole has no spin, and there is no spin–orbit coupling. Such an energy holds a constant of the PAW file, so only its shift is given, from a reference in the same supercell. Our own code aligns each cell with the perfect one by its far atoms' core levels, and takes out the potential of a charged defect's images, as Kumagai and Oba's point charges (Phys. Rev. B 89, 195205) in the crystal's calculated static permittivity. Bader charges are from critic2, with the smooth valence density summed in the whole density's basins, so they can differ from all-electron ones. The warm-ups start from neutral atoms' density, which in a charged cell draws a harmless warning from VASP's mixer (BRMIX).", "definitions": "A positive shift is to a higher binding energy. It's that between two peaks of one sample, with one Fermi level, in the limit of few defects. A defect that moves the Fermi level also moves all the peaks together, which isn't counted. A charged defect's own potential is counted, with no screening by free carriers or by a nearby defect of the other sign. The initial-state part is from the Kohn–Sham core level in the ground state, and the screening part is the rest, which is negative where the electrons screen the hole better than at the reference. The final state is the one that an SCF with a closed shell reached, and there are no satellites, widths or intensities. Few atoms lie beside a dilute defect, so a shift doesn't show that its peak could be seen. A small v is a vacancy.", "lab_check": "This method missed its lab check, whose mark was a mean miss of 25%. On 36 shifts of a host's atom with one or two known bonds changed, r²SCAN's mean miss was 0.63 eV, or 56% of the measured shifts' mean size (59% in HSE06 and 52% in PBEsol). Of the 34 that were measured at 0.3 eV or more, it gave 33 the right sign and 1 almost no shift, but it gave the smaller shift of Si–H in silicon the wrong sign. All are lines of O, C, Si, Ge or As, so no metal's line was checked, and none was measured at a lone defect in a bulk crystal. They are of the same bond at a surface, at an interface or in a film, where its strain, screening and charge differ. Our shift was too large in 13 of the 14 where our defect was charged (mostly O–H), and too small in 15 of the 22 where it was neutral. On 6 shifts between two forms of a guest, mostly in heavily doped or implanted samples, r²SCAN's mean miss was 2.55 eV (89%), with every sign right. Most of that miss is from two shifts in SiO₂ between forms of opposite charge, which it made about 2.5 times too large.", "known_error": "In our tests in r²SCAN, a cell about twice as large moved 35 shifts at 16 charged defects by a mean 0.02 eV (1.5% of their mean size) and at most 0.08, and 12 shifts at 6 neutral ones by a mean 0.04 eV (6%) and at most 0.15, at a deep defect in silicon. A cutoff of 600 eV with harder PAW files for the light elements moved 20 shifts by a mean 0.01 eV (0.7%). Like atoms' core levels in the perfect cells differ by up to 0.04 eV, and mostly by under 0.01, so a shift of under 0.1 eV means little. Searching 61 defects again, with three times the random moves, found a lower state at 7 of their 183 stable charges (4%).", "notes": ["In our tests on a few gas molecules, the frozen core of this PAW file for Al put two Al 2p shifts a mean 0.15 eV (12%) off all-electron ΔSCF's in PySCF."], "lines": [{"line": "O 1s", "atom": "O1", "which": "the defect's own O", "neighbours_in_r²SCAN": "4 Al at 1.83 to 2.10 Å", "Bader_charge_in_r²SCAN_e": -1.78, "against": "the line of O_N(+1) in the same crystal", "shift_eV": {"r²SCAN": -1.55, "HSE06": -1.55, "PBEsol": -1.47}, "agreement_between_methods": "The three methods agree on the sign. They span 0.08 eV, or 5% of their mean size.", "parts_in_r²SCAN_eV": {"initial_state": -1.31, "screening": -0.24}, "alignment_and_images_included_in_r²SCAN_eV": -0.44, "reference_sites_in_r²SCAN": [{"neighbours": "4 Al at 1.95 to 1.98 Å", "Bader_charge_e": -1.74}]}, {"line": "Al 2p", "atom": "Al3", "which": "the Al whose bonds the defect changes most, or one of several such, which is on or near a site of its own, 1.8 Å from the nearest part of the defect", "neighbours_in_r²SCAN": "2 N at 1.92 to 1.93 Å and 1 O at 2.10 Å", "Bader_charge_in_r²SCAN_e": 1.1, "against": "the line of Al in the perfect crystal", "shift_eV": {"r²SCAN": -0.29, "HSE06": -0.21, "PBEsol": -0.18}, "agreement_between_methods": "The three methods agree on the sign. They span 0.11 eV, or 49% of their mean size.", "parts_in_r²SCAN_eV": {"initial_state": 0.29, "screening": -0.58}, "alignment_and_images_included_in_r²SCAN_eV": -0.02, "reference_sites_in_r²SCAN": [{"neighbours": "4 N at 1.89 to 1.90 Å", "Bader_charge_e": 2.4}]}, {"line": "N 1s", "atom": "N15", "which": "of the N at and around the defect, the one with the largest initial-state shift, which is on or near a site of its own, 3.0 Å from the nearest part of the defect", "neighbours_in_r²SCAN": "4 Al at 1.88 to 1.93 Å", "Bader_charge_in_r²SCAN_e": -2.4, "against": "the line of N in the perfect crystal", "shift_eV": {"r²SCAN": 0.0, "HSE06": 0.0, "PBEsol": -0.01}, "agreement_between_methods": "The three methods agree that it's within 0.1 eV of zero. They span 0.01 eV.", "parts_in_r²SCAN_eV": {"initial_state": 0.19, "screening": -0.19}, "alignment_and_images_included_in_r²SCAN_eV": -0.02, "reference_sites_in_r²SCAN": [{"neighbours": "4 Al at 1.89 to 1.90 Å", "Bader_charge_e": -2.4}]}], "structure_in_r²SCAN": {"shape": "One O lies 0.33 Å from a 4-fold site of N, with 4 Al at 1.83 to 2.10 Å. A 4-fold site of N is empty, 3.40 Å from the O.", "largest_force_eV_per_Å": 0.03, "triplet_above_the_closed_shell_at_this_structure_and_k_point_eV": 0.98, "nearest_and_most_shifted_atoms": {"columns": "atom, x, y and z (Å from the defect's middle), Bader charge (e), and initial-state shift (eV; Al 2p, N 1s and O 1s) from its own site in the perfect crystal, or for one of the defect's own atoms from its reference", "rows": ["O1 0.871 0.501 -1.369 -1.78 -1.31", "Al2 0.624 0.371 1.766 +2.15 +0.19", "Al3 -0.760 -0.430 -0.433 +1.10 +0.29", "Al4 0.725 0.419 -3.190 +2.41 +0.27", "Al5 -2.425 0.260 2.038 +1.73 +0.07", "Al6 -0.993 -2.232 2.038 +1.70 +0.06", "Al7 2.263 -0.506 -0.531 +2.40 +0.56", "Al8 0.688 2.212 -0.523 +2.40 +0.55", "N9 2.264 -0.515 -3.649 -2.40 +0.05", "N10 0.682 2.218 -3.648 -2.40 +0.04", "N11 2.238 3.087 -1.119 -2.40 +0.05", "N12 3.797 0.398 -1.126 -2.40 +0.06", "N13 0.644 0.377 3.756 -2.39 +0.11", "N14 -0.850 -0.488 -3.619 -2.40 +0.14", "N15 -0.867 -2.234 -1.098 -2.40 +0.19", "N16 -2.394 2.105 1.399 -2.39 +0.15", "N17 -2.468 0.408 3.930 -2.42 -0.18", "N18 -0.882 -2.339 3.932 -2.42 -0.18"]}, "references": {"O_N(+1)": "One O lies on a 4-fold site of N, with 4 Al at 1.95 to 1.98 Å."}, "primitive_cell_Å": ["3.1071 0.0000 0.0000", "-1.5536 2.6908 0.0000", "0.0000 0.0000 4.9789"], "supercell_matrix": [[-4, 0, 0], [1, -2, 2], [2, 5, 0]], "nearest_image_Å": 12.4}, "run_times": ["r²SCAN relaxation in VASP, with core levels and a triplet's single point, 2 runs (159 to 160 atoms): 372 to 496 s each on 16 vCPUs (AMD EPYC).", "r²SCAN relaxation of the perfect cell in VASP, with core levels (160 atoms): 205 s on 16 vCPUs (AMD EPYC).", "r²SCAN single point in VASP, and its Bader charges in critic2, 3 runs (159 to 160 atoms): 136 to 245 s each on 16 vCPUs (AMD EPYC).", "r²SCAN single points without a core hole and with each, in VASP, from a semilocal warm-up, 4 runs (159 to 160 atoms): 252 to 434 s each on 16 vCPUs (AMD EPYC, Intel Xeon).", "HSE06 single point without a core hole, in VASP, from a semilocal warm-up, 3 runs (159 to 160 atoms): 359 to 627 s each on 16 vCPUs (Intel Xeon).", "HSE06 single point with a core hole, in VASP, from a semilocal warm-up, 6 runs (159 to 160 atoms): 383 to 565 s each on 16 vCPUs (AMD EPYC, Intel Xeon).", "PBEsol single points without a core hole and with each, in VASP, from a semilocal warm-up, 4 runs (159 to 160 atoms): 89 to 295 s each on 16 vCPUs (AMD EPYC, Intel Xeon).", "PBEsol single point without a core hole, in VASP, from a semilocal warm-up (160 atoms): 59 s on 16 vCPUs (Intel Xeon)."]}